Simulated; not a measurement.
{"material": "amorphous Al₀.₈Si₀.₂N₁.₀₇ on monolayer WSe₂", "family": "amorphous insulators on monolayer channels", "design": {"channel": "WSe2", "host": "Al", "guest": "Si", "share": 0.2, "nitrogen": 1}, "what": "one cell of amorphous Al₀.₈Si₀.₂N₁.₀₇", "formula": "Al48N64Si12", "method": "Quenched from the melt with the learned potential PET-MAD, which also gave the vibrations, and relaxed with its cell in r²SCAN (our DFT code). The gap with vibrations is from one snapshot, so its difference from the gap at rest is noisy. A gap is at Γ. It passes over one filled level for every 20 anions, and up to as many empty ones that are spread over fewer than ten atoms. Our DFT code is version 0.2.0, and VASP is version 6.6.1, in our patched build r10. PET-MAD gives forces in two ways, as the gradient of its energy and by a quicker direct prediction, which needn't agree with it. This cell was quenched with the gradient, and the glasses in the method's own check against measurements with the direct forces. The optical permittivity is from r²SCAN in VASP.", "check_against_measurements": {"summary": "This method failed its check, against 20 barriers for holes by photoemission on MoS₂ and WS₂ of one or more layers. A change of insulator was 1.31 eV off (root mean square), where 0.5 was allowed and predicting no change gives 1.28. The values were 1.0 eV off, and the worst, one each of TiO₂ and ZnO, 2.5 eV. Three changes of channel on silica were 0.95 eV off, against 0.57. Six conduction edges by internal photoemission were from 0.4 eV too low to 1.4 eV too high. These figures are from before hydrogen was tethered to the anions in the melt. The channel's gap, which the barrier for electrons subtracts, is unchecked, as are the density, the permittivity and the bonds.", "properties": {}}, "caveats": ["By our own rule, a cell is partly crystallised if its cations' strongest Bragg peak is over half a perfect crystal's. Glassy ones have 0.15 to 0.4 of it, and some lie between.", "The hybrid's gaps of these glasses can miss those of real films by about 2 eV either way. Silica's is 9.9 eV against a measured 8.9 (Afanas'ev and Stesmans, 2000)."], "quench_ps": 13.8, "partly_crystallised": false, "density_g_cm3": 3.141, "optical_permittivity_zz": 4.374, "gap_ev": {"r2scan": 3.24, "hse06": 4.014, "dielectric_dependent_pbe0": 4.58, "dielectric_dependent_pbe0_with_vibrations": 4.299}, "cations": {"Al": {"anions_around": 4.125, "median_bond_angstrom": 1.906}, "Si": {"anions_around": 4.0, "median_bond_angstrom": 1.751}}, "largest_force_left_ev_angstrom": 0.017, "structure_from_learned_potential": {"lattice_angstrom": [[11.021, 0.0, 0.0], [0.0, 11.021, 0.0], [0.0, 0.0, 11.021]], "sites_fractional": [["N", 0.1457, 0.8913, 0.4074], ["Si", 0.9592, 0.3799, 0.5454], ["N", 0.1043, 0.5521, 0.1089], ["N", 0.6903, 0.0256, 0.9444], ["Al", 0.6313, 0.7368, 0.4752], ["N", 0.2067, 0.4743, 0.7819], ["Al", 0.3514, 0.1577, 0.5168], ["N", 0.427, 0.7999, 0.4766], ["Al", 0.8492, 0.3169, 0.0041], ["N", 0.7737, 0.6284, 0.502], ["N", 0.301, 0.4574, 0.1942], ["N", 0.8276, 0.6683, 0.2521], ["Al", 0.9403, 0.7568, 0.8533], ["N", 0.122, 0.4118, 0.5357], ["Al", 0.8592, 0.1592, 0.4323], ["N", 0.459, 0.0962, 0.95], ["Al", 0.2955, 0.7506, 0.8464], ["Al", 0.0836, 0.7607, 0.4889], ["Al", 0.3312, 0.2278, 0.9809], ["Al", 0.6155, 0.0368, 0.5243], ["Al", 0.9449, 0.5386, 0.0458], ["Si", 0.828, 0.7113, 0.6304], ["Al", 0.2246, 0.0303, 0.7354], ["Al", 0.6726, 0.4216, 0.1342], ["Si", 0.3325, 0.8622, 0.157], ["Al", 0.7204, 0.9592, 0.2489], ["Al", 0.1202, 0.2854, 0.411], ["N", 0.6028, 0.0563, 0.1803], ["Al", 0.1112, 0.6786, 0.2274], ["N", 0.8708, 0.9745, 0.1712], ["N", 0.2471, 0.9145, 0.0407], ["Al", 0.9286, 0.9772, 0.759], ["N", 0.8629, 0.6823, 0.9887], ["N", 0.3585, 0.558, 0.4435], ["Si", 0.1596, 0.4052, 0.1536], ["N", 0.3395, 0.2916, 0.6182], ["Al", 0.4968, 0.3514, 0.6504], ["Al", 0.3602, 0.4838, 0.8694], ["N", 0.4125, 0.719, 0.7198], ["N", 0.1211, 0.7351, 0.8629], ["Si", 0.7168, 0.635, 0.9527], ["N", 0.9261, 0.7993, 0.5356], ["Al", 0.9061, 0.3655, 0.271], ["Al", 0.5567, 0.6259, 0.7525], ["N", 0.4645, 0.8377, 0.0863], ["N", 0.8712, 0.1331, 0.7382], ["N", 0.3379, 0.9752, 0.2734], ["N", 0.6183, 0.7494, 0.8888], ["N", 0.2136, 0.1491, 0.408], ["N", 0.3212, 0.007, 0.587], ["N", 0.5802, 0.9646, 0.6946], ["Al", 0.4215, 0.8892, 0.671], ["Al", 0.896, 0.605, 0.3852], ["N", 0.6757, 0.3019, 0.0098], ["Si", 0.0054, 0.1726, 0.6753], ["N", 0.931, 0.1723, 0.0242], ["N", 0.2881, 0.7218, 0.219], ["Si", 0.8544, 0.9039, 0.4594], ["N", 0.4855, 0.4743, 0.7603], ["Al", 0.404, 0.6919, 0.3436], ["N", 0.5711, 0.6484, 0.3318], ["Al", 0.1006, 0.153, 0.018], ["Al", 0.7529, 0.2321, 0.6744], ["Al", 0.5013, 0.6989, 0.0114], ["N", 0.8434, 0.4334, 0.1342], ["Al", 0.4189, 0.3522, 0.159], ["Si", 0.6671, 0.8406, 0.7581], ["N", 0.838, 0.3879, 0.6491], ["Al", 0.7438, 0.4664, 0.524], ["N", 0.6022, 0.2463, 0.7522], ["N", 0.8232, 0.8437, 0.7444], ["N", 0.9448, 0.4272, 0.911], ["N", 0.9428, 0.0137, 0.4064], ["N", 0.7018, 0.5203, 0.8502], ["N", 0.5598, 0.3714, 0.2593], ["N", 0.988, 0.2252, 0.5203], ["Al", 0.2793, 0.5925, 0.1012], ["N", 0.1029, 0.0822, 0.1856], ["Al", 0.1867, 0.5497, 0.4631], ["Al", 0.1002, 0.8504, 0.9962], ["Al", 0.5071, 0.4852, 0.3833], ["Al", 0.3119, 0.9171, 0.4357], ["N", 0.3577, 0.6306, 0.9587], ["N", 0.1817, 0.6714, 0.5914], ["N", 0.8831, 0.4361, 0.4217], ["Al", 0.098, 0.3725, 0.8781], ["Al", 0.8695, 0.788, 0.1361], ["N", 0.1675, 0.3116, 0.0221], ["Al", 0.0981, 0.0294, 0.4901], ["N", 0.0717, 0.0279, 0.6617], ["N", 0.4984, 0.1317, 0.4276], ["Al", 0.5853, 0.3762, 0.8776], ["N", 0.6539, 0.7265, 0.6499], ["N", 0.9309, 0.6281, 0.7249], ["N", 0.0654, 0.6317, 0.3782], ["Al", 0.5999, 0.9222, 0.0556], ["Al", 0.616, 0.2609, 0.4028], ["N", 0.0403, 0.8046, 0.151], ["Al", 0.0395, 0.9365, 0.2564], ["N", 0.0732, 0.3422, 0.2653], ["N", 0.0983, 0.2737, 0.7398], ["Al", 0.6112, 0.1499, 0.0408], ["N", 0.7197, 0.1684, 0.519], ["Si", 0.2074, 0.3591, 0.6668], ["Al", 0.9309, 0.1333, 0.1895], ["Si", 0.3297, 0.0003, 0.9395], ["Al", 0.5783, 0.0882, 0.8188], ["Si", 0.6769, 0.6805, 0.2152], ["Si", 0.2409, 0.1088, 0.2533], ["N", 0.6944, 0.8226, 0.1534], ["Al", 0.3509, 0.6742, 0.5751], ["N", 0.4297, 0.3648, 0.9771], ["N", 0.2237, 0.1122, 0.8996], ["Al", 0.4664, 0.0893, 0.2633], ["Al", 0.1098, 0.6215, 0.7365], ["N", 0.3268, 0.9153, 0.8113], ["N", 0.9704, 0.9265, 0.9167], ["N", 0.5897, 0.3994, 0.5066], ["Al", 0.8539, 0.4882, 0.7857], ["N", 0.8281, 0.2194, 0.2856], ["N", 0.629, 0.5936, 0.0846], ["N", 0.3522, 0.1931, 0.1777], ["N", 0.7024, 0.9064, 0.4289], ["Al", 0.8551, 0.0225, 0.9954]]}, "structure_after_r2scan": {"lattice_angstrom": [[10.863, -0.026, 0.047], [-0.026, 11.258, 0.226], [0.047, 0.226, 10.934]], "sites_fractional": [["N", 0.1451, 0.8923, 0.4056], ["Si", 0.9574, 0.3803, 0.5454], ["N", 0.1043, 0.5512, 0.1079], ["N", 0.6931, 0.0274, 0.9467], ["Al", 0.6252, 0.7388, 0.4721], ["N", 0.2064, 0.4736, 0.7786], ["Al", 0.3522, 0.1554, 0.5158], ["N", 0.431, 0.7958, 0.4676], ["Al", 0.8496, 0.317, 0.0077], ["N", 0.7708, 0.6253, 0.5021], ["N", 0.302, 0.4547, 0.1938], ["N", 0.8284, 0.6585, 0.2454], ["Al", 0.9403, 0.7576, 0.8482], ["N", 0.1221, 0.4123, 0.534], ["Al", 0.8583, 0.1618, 0.4391], ["N", 0.4601, 0.0967, 0.9524], ["Al", 0.2954, 0.7519, 0.8459], ["Al", 0.0825, 0.7583, 0.4834], ["Al", 0.3341, 0.2262, 0.9822], ["Al", 0.6163, 0.039, 0.5246], ["Al", 0.9444, 0.5376, 0.0433], ["Si", 0.8263, 0.7083, 0.6245], ["Al", 0.2271, 0.0313, 0.7375], ["Al", 0.6709, 0.4218, 0.1327], ["Si", 0.3317, 0.8616, 0.1574], ["Al", 0.7217, 0.9519, 0.2519], ["Al", 0.1218, 0.285, 0.4136], ["N", 0.6057, 0.0504, 0.1806], ["Al", 0.1085, 0.6746, 0.2243], ["N", 0.8762, 0.9744, 0.1809], ["N", 0.242, 0.9181, 0.0454], ["Al", 0.9263, 0.981, 0.7616], ["N", 0.8634, 0.6803, 0.9856], ["N", 0.3592, 0.5588, 0.4467], ["Si", 0.159, 0.4041, 0.1525], ["N", 0.3377, 0.2868, 0.6169], ["Al", 0.4949, 0.3514, 0.6502], ["Al", 0.3599, 0.4849, 0.8679], ["N", 0.4114, 0.7249, 0.7186], ["N", 0.1205, 0.7372, 0.8588], ["Si", 0.7164, 0.6344, 0.9503], ["N", 0.9238, 0.7953, 0.5272], ["Al", 0.9036, 0.3646, 0.2721], ["Al", 0.5587, 0.6263, 0.7528], ["N", 0.4641, 0.8368, 0.0833], ["N", 0.8703, 0.1342, 0.7421], ["N", 0.34, 0.9751, 0.2715], ["N", 0.6198, 0.7484, 0.8851], ["N", 0.2129, 0.148, 0.4085], ["N", 0.3235, 0.0019, 0.5853], ["N", 0.583, 0.9654, 0.6964], ["Al", 0.4228, 0.892, 0.6782], ["Al", 0.8935, 0.6017, 0.3836], ["N", 0.6748, 0.3021, 0.0117], ["Si", 0.0067, 0.1744, 0.6774], ["N", 0.9294, 0.1725, 0.0269], ["N", 0.2865, 0.7192, 0.217], ["Si", 0.8543, 0.909, 0.4637], ["N", 0.4846, 0.4767, 0.7528], ["Al", 0.4041, 0.6895, 0.341], ["N", 0.5712, 0.6453, 0.33], ["Al", 0.101, 0.1562, 0.0203], ["Al", 0.7519, 0.234, 0.6776], ["Al", 0.5016, 0.7021, 0.0095], ["N", 0.8421, 0.4316, 0.1325], ["Al", 0.4193, 0.3513, 0.1574], ["Si", 0.6702, 0.8397, 0.7542], ["N", 0.8362, 0.3893, 0.6522], ["Al", 0.7405, 0.4663, 0.5246], ["N", 0.5995, 0.2476, 0.7558], ["N", 0.8275, 0.8468, 0.7394], ["N", 0.9449, 0.4291, 0.911], ["N", 0.9422, 0.0222, 0.4219], ["N", 0.6979, 0.524, 0.8493], ["N", 0.5586, 0.373, 0.2601], ["N", 0.9869, 0.2312, 0.5238], ["Al", 0.2804, 0.5915, 0.1026], ["N", 0.1037, 0.0842, 0.187], ["Al", 0.1868, 0.552, 0.4663], ["Al", 0.0998, 0.8499, 0.9935], ["Al", 0.5059, 0.4847, 0.3816], ["Al", 0.3154, 0.9135, 0.4348], ["N", 0.3593, 0.6296, 0.9567], ["N", 0.1821, 0.6711, 0.5889], ["N", 0.8795, 0.4362, 0.4203], ["Al", 0.0971, 0.3718, 0.8773], ["Al", 0.87, 0.7824, 0.1333], ["N", 0.168, 0.3119, 0.023], ["Al", 0.1009, 0.0249, 0.4919], ["N", 0.074, 0.0332, 0.6642], ["N", 0.4999, 0.1323, 0.4252], ["Al", 0.5835, 0.3749, 0.8771], ["N", 0.6561, 0.731, 0.6467], ["N", 0.9297, 0.6295, 0.7236], ["N", 0.0638, 0.6313, 0.3789], ["Al", 0.6004, 0.9248, 0.0593], ["Al", 0.6173, 0.2629, 0.403], ["N", 0.0399, 0.8029, 0.1497], ["Al", 0.043, 0.9342, 0.2488], ["N", 0.072, 0.3403, 0.2664], ["N", 0.096, 0.2752, 0.7425], ["Al", 0.6151, 0.1487, 0.0405], ["N", 0.7168, 0.1713, 0.525], ["Si", 0.2069, 0.359, 0.6659], ["Al", 0.9287, 0.1331, 0.1961], ["Si", 0.3296, 0.0029, 0.9429], ["Al", 0.5812, 0.0871, 0.8208], ["Si", 0.6771, 0.6767, 0.2121], ["Si", 0.2422, 0.109, 0.2542], ["N", 0.698, 0.8212, 0.1533], ["Al", 0.3529, 0.676, 0.5746], ["N", 0.429, 0.3645, 0.9747], ["N", 0.2246, 0.115, 0.9004], ["Al", 0.4698, 0.0885, 0.2635], ["Al", 0.1094, 0.6218, 0.7365], ["N", 0.3283, 0.9174, 0.8179], ["N", 0.9678, 0.9253, 0.9186], ["N", 0.5883, 0.3965, 0.505], ["Al", 0.852, 0.4896, 0.7847], ["N", 0.8252, 0.2204, 0.2887], ["N", 0.6269, 0.5944, 0.0838], ["N", 0.3557, 0.1934, 0.1767], ["N", 0.7009, 0.9093, 0.4296], ["Al", 0.8586, 0.0237, 0.9993]]}, "run_times": ["r²SCAN and HSE06 on the channel in our DFT code, 2 runs (3 to 12 atoms): 24 to 45 s each on 16 vCPUs (AMD EPYC, Intel Xeon).", "melt and quench of the film with PET-MAD, 16 runs (176 atoms): 1,138 to 3,242 s each on 4 vCPUs (AMD EPYC, Intel Xeon).", "relaxation of the sheet on the film with PET-MAD and D3, 16 runs (212 atoms): 374 to 795 s each on 4 vCPUs (AMD EPYC, Intel Xeon).", "r²SCAN+rVV10 relaxation of the stack in our DFT code, 16 runs (212 atoms): 62 to 147 s each on 16 vCPUs (AMD EPYC, Intel Xeon).", "melt, quench and vibrations of the glass with PET-MAD, on its energy's gradient, 6 runs (124 atoms): 4,889 to 4,981 s each on 4 vCPUs (AMD EPYC).", "r²SCAN relaxation of the glass in our DFT code, 6 runs (124 atoms): 65 to 407 s each on 16 vCPUs (AMD EPYC).", "levels of the glass in our DFT code, once with HSE06 and twice with dielectric-dependent PBE0, 6 runs (124 atoms): 93 to 355 s each on 16 vCPUs (AMD EPYC).", "r²SCAN bands of the glass on 2×2×2 k-points in our DFT code (124 atoms): 27 s on 16 vCPUs (AMD EPYC)."]}